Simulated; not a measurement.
{"formula": "Li4GeO4", "space_group": "Cmcm", "property": "electronic permittivity and Born charges", "method": {"name": "HSE06 perturbation theory, with the ions held, on the structure from r²SCAN", "program": "dft", "known_error": "In our tests of HSE06 on 19 crystals without moments, the electronic permittivity was typically 2% from the measured one, and at worst 35% too low."}, "notes": ["The indices and the reflectance, at normal incidence, hold well below the gap and above the vibrations, and the polarisability is by Clausius and Mossotti's relation. A single permittivity is a mean over directions, and the single index and the reflectance follow from the mean electronic permittivity. The principal indices are listed lowest first, and the birefringence is their spread.", "Tensors have x along a and y in the plane of a and b, and a Born tensor is that of the atom at its site's listed position, with a row for each direction of the field. An element's sites are numbered in the structure's order.", "The structure's stability wasn't tested in HSE06.", "The remaining notes are on the crystal's structure and ground state.", "The gap in r²SCAN is typically 20 to 30% too narrow, by our tests."], "caution": "The crystal's structure or ground state is in some doubt; see the notes after the results.", "values": {"electronic_permittivity": 2.73, "refractive_index": 1.65, "principal_refractive_indices": [1.637, 1.653, 1.671], "birefringence": 0.034, "reflectance_below_the_gap": 0.061, "electronic_polarisability_Å3_per_formula_unit": 7.48, "electronic_permittivity_tensor": [[2.79, 0, 0], [0, 2.68, 0], [0, 0, 2.73]], "born_charges_e": [{"site": "Li1", "mean": 1.01, "tensor": [[1.09, 0, 0], [0, 1.02, 0.12], [0, -0.07, 0.92]]}, {"site": "Li2", "mean": 1.04, "tensor": [[1.03, -0.17, 0], [-0.09, 1.01, 0], [0, 0, 1.09]]}, {"site": "Ge", "mean": 2.87, "tensor": [[2.84, 0, 0], [0, 2.72, 0], [0, 0, 3.04]]}, {"site": "O1", "mean": -1.77, "tensor": [[-1.56, 0, 0], [0, -1.7, -0.25], [0, -0.33, -2.04]]}, {"site": "O2", "mean": -1.72, "tensor": [[-1.98, 0.28, 0], [0.32, -1.68, 0], [0, 0, -1.49]]}]}, "structure": {"cell": {"a": 7.754, "b": 7.307, "c": 6.038}, "sites": [["Li", "8e", 0.1612, 0, 0], ["Li", "8g", 0.1474, 0.2721, 0.25], ["Ge", "4c", 0, 0.6601, 0.25], ["O", "8f", 0, 0.2042, 0.5067], ["O", "8g", 0.1951, 0.5366, 0.25]], "relaxed_in": "r²SCAN", "starting_structure": "a measured one from the Crystallography Open Database"}, "ground_state": {"method": "r²SCAN", "program": "dft", "energy_above_hull_meV_per_atom": 0, "magnetic_order": "none"}, "notes_on_the_results": {"notes": ["The remaining notes are on the crystal's structure and ground state.", "Learned potentials relaxed some other structures of this formula and put them higher, and DFT didn't calculate them, so one may still be lower."]}, "run_times": {"this_property": ["HSE06 single point (18 atoms, 16 k-points): 11 s on 16 vCPUs (AMD EPYC).", "HSE06 DFPT permittivity and Born charges with their ground state (18 atoms, 16 k-points, further k-points of its own for the field's response): 37 s on 16 vCPUs (AMD EPYC).", "Together these used 13 vCPU-minutes."]}}